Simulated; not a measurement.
{"formula": "CdGeN2", "space_group": "Pna2_1", "property": "point defect", "of": {"defect": "N on Ge's site"}, "method": {"name": "r²SCAN supercell at one k-point, searched from several starting structures in PBEsol, corrected for its size, and set against HSE06's band edges", "program": "VASP 6.6.1, with our DFT code for the band edges and the permittivity, and pydefect 0.10.1 for the correction", "known_error": "This sort of defect wasn't checked systematically, but donors' levels deeper than 0.1 eV were 0.4 eV from measured ones on average, and anion vacancies' 0.6 eV; formation energies were 0.5 eV off for Schottky and Frenkel pairs, nearly all in halides, and a like calculation of neutral oxygen vacancies was 0.8 eV off."}, "notes": ["Charges from +1 to −1 were calculated, in a supercell of 64 atoms whose images lie 10.4 Å apart. There, at one mean-value k-point, away from Γ, VASP relaxed nine defect structures with PBEsol, and then, with r²SCAN, the best at each charge that the defect held. A relaxation stops, often at its first step in the second functional, once it is predicted to gain under 4 meV more in the first or 8 meV in the second, and that gain is counted. One that runs out of steps may have up to 50 meV left. The size correction (after Kumagai and Oba) uses a static permittivity of 10.8 to 11.9 by axis.", "Only the nearest neighbours are listed, so longer bonds may be left out.", "The remaining notes are on the crystal's structure and ground state.", "The gap in r²SCAN is typically 20 to 30% too narrow, by our tests."], "caution": "Some of these results are doubtful; see the notes after them.", "structure": {"cell": {"a": 5.613, "b": 6.891, "c": 5.425}, "sites": [["Cd", "4a", 0.0789, 0.1236, 0], ["Ge", "4a", 0.0662, 0.6254, 0.0033], ["N", "4a", 0.0475, 0.5928, 0.3435], ["N", "4a", 0.1143, 0.1576, 0.4151]], "relaxed_in": "r²SCAN", "starting_structure": "a calculated one from the Materials Project"}, "values": {"host_band_gap_eV": 2.27, "stable_charges": null, "transition_levels": [{"charges": "+1/0", "above_valence_band_eV": null, "below_conduction_band_eV": null}], "formation_energy_with_fermi_level_at_valence_band_top_eV": {"+1": null, "0": 6.76, "-1": 9.84}, "formation_energy_with_fermi_level_in_mid_gap_eV": null, "growth_for_these_energies": {"chemical_potentials_from_elements_at_0_K_eV": {"N": -0.06, "Ge": -0.3}, "in_equilibrium_with": ["elemental Cd", "solid Ge₃N₄ from the Materials Project"]}, "unpaired_electrons": {"+1": 0, "0": 1}}, "ground_state": {"method": "r²SCAN", "program": "our DFT code", "energy_above_hull_meV_per_atom": 0, "magnetic_order": "none"}, "notes_on_the_results": {"notes": ["Aligned by the mean electrostatic potential, HSE06's valence-band top lies 0.56 eV below r²SCAN's, and its conduction-band bottom 0.22 eV above r²SCAN's, whose gap is 1.48 eV with the supercell's settings. Unless it is said below, a deep level stays put while those edges move, so its depth changes by that edge's shift.", "At a charge of +1, it has 4 N at 1.48 to 1.55 Å, where Ge had 4 N at 1.86 Å. At a charge of 0, with one unpaired electron and 52% of the atoms' spin on one N, it has 3 N at 1.42 Å, where Ge had 4 N at 1.86 Å (of which 1 N is now 2.59 Å away), and lies 0.6 Å off the site.", "By these energies the crystal can't form from N₂ at 1000 K and 1 bar (−1.03 eV for N), so the growth that needs the least of that gas is taken, whether or not it is the best.", "The following capture's numbers are only for information, and aren't settled, since the energy of one of its two charges isn't. At a charge of 0 the defect can capture a hole from the valence-band top, which frees 1.48 eV. Its luminescence isn't settled, since with the atoms held the charge of +1 came out below its relaxed state, so these numbers are only for information. The relaxation is −0.14 eV within the cell, and 0.01 eV with the correction for its size, which would put the emission's peak at 1.47 eV.", "At a charge of +1 the search missed a lower structure, that of the next charge, so its energy and levels aren't settled. That charge may be the lowest in mid-gap, so the energy there isn't settled. A separate search, for the crystal's doping limits, found this defect lower, with a formation energy at the valence-band top of 4.99 eV at a charge of +3 and 3.48 eV at +2. So which charges are stable isn't settled, nor is any level or energy that this undercuts.", "These numbers aren't settled, and are only for information. The charges that came out stable are +1 and 0. With the Fermi level at the valence-band top, the formation energy came out at 5.28 eV at a charge of +1. Counted from the valence-band top, the runs put the level (+1/0) at 1.48 eV. In mid-gap the formation energy came out at 6.42 eV."]}, "run_times": {"this_property": ["Our DFT code, r²SCAN single point (16 atoms, 48 k-points): 8 s on 4 vCPUs (Intel Xeon 6975P-C).", "Our DFT code, HSE06 single point with band energies (16 atoms, 90 k-points, bands at 1 k-point): 1.9 min on 16 vCPUs (AMD EPYC).", "Our DFT code, r²SCAN single point with band energies (16 atoms, 108 k-points, bands at 4 k-points): 14 s on 4 vCPUs (AMD EPYC 9R45).", "Our DFT code, r²SCAN DFPT Γ-point phonons, permittivity and Born charges with their ground state (16 atoms, 120 k-points, further k-points of its own for the field's response): 9 s on one H100 GPU.", "pydefect, finite-size charge corrections, 10 runs: 2 to 4 s each on 4 vCPUs (AMD EPYC), summing to 26 s.", "Its runs, timed or not, include those on the perfect crystal, and any on an element, but not those behind its hull of competing phases."]}}